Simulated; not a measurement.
{"formula": "SrCa4P8", "space_group": "C2/m", "property": "self-trapping of a carrier as a small polaron", "of": {"carrier": "electron"}, "method": {"name": "r²SCAN supercell at one k-point, searched from several distortions in PBEsol, with the carrier's self-interaction avoided by taking its energy from an orbital of the distorted, neutral cell and its forces from a run with a twentieth of it", "program": "VASP 6.6.1, with our DFT code for the permittivities", "known_error": "In 34 cases in oxides and halides, of which only three were free holes, it agreed with measurement on whether a carrier traps itself."}, "notes": ["A starting distortion around a single atom was calculated for Ca and Sr, and for no other element.", "Only a few of the crystal's bonds and sites were distorted, so a trap elsewhere isn't ruled out.", "The remaining notes are on the crystal's structure and ground state.", "The gap in r²SCAN is typically 20 to 30% too narrow, by our tests."], "values": {"trapping_energy_eV": 0.0}, "structure": {"cell": {"a": 6.993, "b": 11.929, "c": 7.545, "beta": 107.18}, "sites": [["Sr", "2a", 0, 0, 0], ["Ca", "4g", 0, 0.3262, 0], ["Ca", "4h", 0, 0.1645, 0.5], ["P", "4i", 0.2805, 0, 0.7425], ["P", "4i", 0.4486, 0, 0.3386], ["P", "8j", 0.2221, 0.3453, 0.7332]], "relaxed_in": "r²SCAN", "starting_structure": "a calculated one, made by putting other elements into a structure from the Materials Project or the Crystallography Open Database and relaxing it with the learned potential PET-OMat"}, "ground_state": {"method": "r²SCAN", "program": "our DFT code", "energy_above_hull_meV_per_atom": 7, "magnetic_order": "none"}, "notes_on_the_results": {"notes": ["The supercell has 52 atoms, and its images lie 11.0 Å apart. In that cell, at one mean-value k-point, away from Γ, VASP relaxed five starting distortions with PBEsol, in which none bound the electron, and then the likeliest of them with r²SCAN. In r²SCAN, at that k-point, the undistorted cell's lowest empty orbital is 54% on Ca, 36% on P and 10% on Sr, counting only what lies within spheres about the atoms, which would miss much of it if it is s-like.", "No self-trapped electron was found. From the likeliest starting structure it spread too far to count as localised in both functionals, even when the forces that it exerts on the atoms were artificially increased. So the trapping energy is given as 0. A large polaron, wider than the cell, isn't ruled out."]}, "run_times": {"this_property": ["Our DFT code, r²SCAN single point (13 atoms, 32 k-points): 6 s on 4 vCPUs (AMD EPYC).", "Our DFT code, r²SCAN DFPT Γ-point phonons, permittivity and Born charges with their ground state (13 atoms, 84 k-points, further k-points of its own for the field's response): 66 s on 16 vCPUs (AMD EPYC)."]}}